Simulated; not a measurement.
{"property": "hyperfine couplings of a paramagnetic defect, as ESR and ENDOR would see them", "host": "bulk hexagonal BN", "formula": "BN", "defect": "Be on a site of B next to a vacancy of N", "symbol": "Be_B–v_N", "charge": -1, "spin_S": "1/2", "method": "Every coupling is calculated by DFT, and not measured, in the plane-wave PAW program VASP 6.6.1 (a patched build), with the tensors as in Szász, Hornos, Marsman and Gali (Phys. Rev. B 88, 075202). Each is under its method's name: the screened hybrid HSE06; DD-PBE0, an unscreened hybrid with a share of 1/ε∞ = 0.262 of exact exchange (with ε∞ from r²SCAN in our DFT code); the meta-GGA r²SCAN; or the GGA PBEsol. With less exact exchange a trapped carrier tends to spread further. The cell has 168 sites, on the measured lattice (Wyckoff, Crystal Structures, volume 1, 1963), with the Γ point alone, a cutoff of 400 eV and the PAW files B, Be_sv and N. The starting structure and the spin came from an earlier search over sites, shapes and spins, in r²SCAN and HSE06 in our DFT code. HSE06 relaxed it at that spin, aiming at forces under 0.05 eV/Å. Each method was then made self-consistent at that one structure and spin, from HSE06's orbitals. The contact term includes VASP's perturbative term for the core's polarisation at B and N, which VASP finds with a GGA's potential in every method. The calculation is scalar-relativistic, with no spin–orbit coupling, and so has no g shift and no orbital term. It has no vibrations either. Nuclear spins, moments and abundances are from EasySpin's table, after Stone (IAEA INDC(NDS)-0658 and 0650).", "lab_check": "For nuclei other than transition-metal guests' own, the method passed its check against 73 measured couplings of 45 centres: HSE06's median error in a coupling's size was 7%, with 65 within 30%. DD-PBE0's was 7%, r²SCAN's 10% and PBEsol's 19%. HSE06's median error in 16 measured quadrupole couplings' sizes was 8%, and 58 of 71 centres had the point group of their source's model. Signs weren't checked, and many of the measured values were read from abstracts or from others' tables. Another 8 measured centres have no finished calculation.", "known_error": "In tests in HSE06 on a few centres, the largest coupling of the atom with the most spin changed by up to 7% in a cell twice as large (5 centres, in SiC, AlN, Si₃N₄ and HfO₂), by up to 3% with a higher cutoff and finer grids (9 centres), and by under 1% when relaxed further (10). In the first two of those tests, weaker couplings changed by up to 11% and 6%. All of those were at the Γ point. For five more centres in smaller cells of InGaZnO₄, In₂O₃ and ZnO, three of them at a mean-value point, the higher cutoff and finer grids changed none by over 4%. In narrower gaps the spin reaches further, and the errors are larger: for Se⁺ in Si, in PBEsol, 512 sites on a mesh changed the nearest Si's coupling by about 20%, and a weaker one by over a factor of two. Each PAW file was tested on a few small radicals or free ions, against all-electron X2C in PySCF in the same functional, with the coupling's operator by our own code. Each isotope below has VASP's error in a for the worst test with s-like spin, and for the worst with pure p or d spin, whose a comes from polarisation alone, where there was such a test. Those errors are percentages of the all-electron HSE06 value, and a positive one lies on the side away from zero. With p or d spin, much of r²SCAN's and PBEsol's difference from HSE06 in a is this error in the core's treatment, so b and the atoms' spins compare the functionals more fairly. The field gradients weren't tested in that way. Quadrupole couplings of B, Zn, Ga, Ge and In may be somewhat off. Searching 61 defects again, with three times the random moves, found a lower state at 7 of their 183 stable charges (4%).", "definitions": "Couplings are for H = S·A·I, with the state's whole spin S, and include the sign of the isotope's magnetic moment. The isotropic part a is the contact term. The axial part b is half of the dipolar principal value of largest size, so an axial tensor has a + 2b along its axis and a − b across it. At g = 2, 28.0 MHz splits a line by 1 mT. Vzz is the electric field gradient's principal value of largest size, and η is |Vxx − Vyy|/|Vzz|. In the methods other than HSE06, b and Vzz are from the principal values whose axes lie nearest to HSE06's. An atom's spin is the net spin, in electrons, of all the space that is nearer to it than to any other atom, so a vacancy's is shared among its neighbours. The parts by angular momentum are those within its PAW sphere, which misses much of a diffuse orbital and can take in some of a neighbour's. Places are in Å from the defect's middle. They and the axes are in the Cartesian frame of the primitive cell below. A small v is a vacancy.", "notes": ["The quadrupole coupling of Be may be somewhat too large, through its PAW file.", "In r²SCAN the a of Be is a little rough. "], "structure_in_HSE06": {"in_words": "One Be lies on a 3-fold site of B, with 2 N at 1.58 Å. A 3-fold site of N is empty, 1.26 Å from the Be.", "atoms_as_element_x_y_z_spin": ["Be 0.01 -0.63 -0.01 0.09", "B -1.05 1.33 0.00 0.29", "B 1.07 1.33 0.01 0.29", "N -1.29 -1.53 0.00 0.00", "N 1.30 -1.53 0.00 0.00"]}, "spin_on_all_atoms_by_element": {"HSE06": {"B": 0.79, "Be": 0.09, "N": 0.12}, "DD-PBE0": {"B": 0.79, "Be": 0.09, "N": 0.12}, "r²SCAN": {"B": 0.81, "Be": 0.08, "N": 0.11}, "PBEsol": {"B": 0.78, "Be": 0.09, "N": 0.14}}, "isotopes": {"⁹Be": {"I": "3/2", "γ/2π_MHz/T": -5.983, "Q_barn": 0.0529, "natural_abundance_percent": 100.0, "tests_on_radicals": {"with s-like spin": {"all_electron_a_in_HSE06_MHz": -180, "VASP's_error_percent": {"HSE06": 0, "r²SCAN": -8, "PBEsol": 1}}, "VASP's_error_in_b_in_HSE06_percent": -4}}, "¹¹B": {"I": "3/2", "γ/2π_MHz/T": 13.663, "Q_barn": 0.04059, "natural_abundance_percent": 80.1, "tests_on_radicals": {"with s-like spin": {"all_electron_a_in_HSE06_MHz": 375, "VASP's_error_percent": {"HSE06": 1, "r²SCAN": 2, "PBEsol": 4}}, "with pure p spin": {"all_electron_a_in_HSE06_MHz": -22.0, "VASP's_error_percent": {"HSE06": 99, "r²SCAN": -81, "PBEsol": 5}}, "VASP's_error_in_b_in_HSE06_percent": 2}}, "¹⁴N": {"I": "1", "γ/2π_MHz/T": 3.078, "Q_barn": 0.02044, "natural_abundance_percent": 99.632, "tests_on_radicals": {"with s-like spin": {"all_electron_a_in_HSE06_MHz": 127, "VASP's_error_percent": {"HSE06": 2, "r²SCAN": 13, "PBEsol": 5}}, "with pure p spin": {"all_electron_a_in_HSE06_MHz": 26.2, "VASP's_error_percent": {"HSE06": 6, "r²SCAN": 67, "PBEsol": 22}}, "VASP's_error_in_b_in_HSE06_percent": 3}}}, "about_the_shells": "No symmetry was imposed on the runs. The approximate point group has those of the crystal's operations that keep the nearby atoms within 0.07 Å (0.2 Å in a flexible network, if its bonds match), and the main spins and their couplings within 15%, in HSE06 or on a mesh if one was run. Spins and tensors are averaged over it, since the supercell and its k-point often have less symmetry than the defect. Where they split like nuclei by more than that, the group found is too low. A shell is the nuclei of one element that lie about as far from the defect's middle and whose principal values match within about 5% of the largest, by symmetry or by chance. Its values are their mean, and its place, neighbours and axis are those of one of them. Only the defect's own atoms, those with the most spin and the most strongly coupled are given, and none that lies nearly as close to the defect's image in the next cell. The values are for one frozen structure, whose spin can be gathered on fewer atoms than ESR finds. A real centre that hops or tunnels between like distortions shows their average, and one on another of the host's sites may differ.", "approximate_point_group": "C2v", "shells": [{"nucleus": "⁹Be", "count": 1, "role": "the defect's own", "place_Å": "0.01 -0.63 -0.01", "from_the_nearest_atom_with_the_most_spin_Å": 2.23, "neighbours": "2 N at 1.58 Å", "spin_on_each_atom": {"HSE06": 0.09, "DD-PBE0": 0.091, "r²SCAN": 0.078, "PBEsol": 0.086}, "spin_in_its_sphere_in_HSE06": {"p": 0.02}, "isotropic_a_MHz": {"HSE06": 0.83, "DD-PBE0": 0.89, "r²SCAN": 3.1, "PBEsol": 0.31}, "axial_b_MHz": {"HSE06": -0.74, "DD-PBE0": -0.74, "r²SCAN": -0.67, "PBEsol": -0.72}, "principal_values_in_HSE06_MHz": [1.97, 1.17, -0.65], "axis_of_b_in_HSE06": "0.00 0.00 1.00", "quadrupole_coupling_eQVzz/h_MHz": {"HSE06": 1.78, "DD-PBE0": 1.78, "r²SCAN": 1.73, "PBEsol": 1.75}, "η_in_HSE06": 0.93}, {"nucleus": "¹¹B", "count": 2, "role": "the one with the most spin in HSE06", "place_Å": "-1.05 1.33 0.00", "neighbours": "2 N at 1.47 to 1.52 Å", "spin_on_each_atom": {"HSE06": 0.292, "DD-PBE0": 0.293, "r²SCAN": 0.3, "PBEsol": 0.269}, "spin_in_its_sphere_in_HSE06": {"s": 0.008, "p": 0.121}, "isotropic_a_MHz": {"HSE06": 13.1, "DD-PBE0": 13.2, "r²SCAN": 33.8, "PBEsol": 10.5}, "core's_part_of_a_in_HSE06_MHz": -23.7, "axial_b_MHz": {"HSE06": 17.0, "DD-PBE0": 17.0, "r²SCAN": 18.6, "PBEsol": 16.0}, "principal_values_in_HSE06_MHz": [47.1, -4.55, -3.24], "axis_of_b_in_HSE06": "0.00 0.00 1.00", "quadrupole_coupling_eQVzz/h_MHz": {"HSE06": 1.89, "DD-PBE0": 1.9, "r²SCAN": 1.74, "PBEsol": 1.75}, "η_in_HSE06": 0.66}, {"nucleus": "¹¹B", "count": 1, "place_Å": "0.01 3.56 0.00", "from_the_nearest_atom_with_the_most_spin_Å": 2.47, "neighbours": "3 N at 1.43 to 1.44 Å", "spin_on_each_atom": {"HSE06": 0.049, "DD-PBE0": 0.048, "r²SCAN": 0.05, "PBEsol": 0.052}, "spin_in_its_sphere_in_HSE06": {"s": 0.002, "p": 0.03}, "isotropic_a_MHz": {"HSE06": 4.39, "DD-PBE0": 4.55, "r²SCAN": 7.94, "PBEsol": 3.45}, "core's_part_of_a_in_HSE06_MHz": -5.77, "axial_b_MHz": {"HSE06": 3.43, "DD-PBE0": 3.41, "r²SCAN": 3.45, "PBEsol": 3.8}, "principal_values_in_HSE06_MHz": [11.2, 1.58, 0.35], "axis_of_b_in_HSE06": "0.00 0.00 1.00", "quadrupole_coupling_eQVzz/h_MHz": {"HSE06": 3.53, "DD-PBE0": 3.56, "r²SCAN": 3.56, "PBEsol": 3.26}, "η_in_HSE06": 0.01}, {"nucleus": "¹¹B", "count": 2, "place_Å": "-2.49 -0.82 0.01", "from_the_nearest_atom_with_the_most_spin_Å": 2.59, "neighbours": "3 N at 1.40 to 1.46 Å", "spin_on_each_atom": {"HSE06": 0.02, "DD-PBE0": 0.02, "r²SCAN": 0.02, "PBEsol": 0.023}, "spin_in_its_sphere_in_HSE06": {"s": 0.001, "p": 0.012}, "isotropic_a_MHz": {"HSE06": 1.74, "DD-PBE0": 1.8, "r²SCAN": 2.77, "PBEsol": 1.49}, "core's_part_of_a_in_HSE06_MHz": -2.32, "axial_b_MHz": {"HSE06": 1.29, "DD-PBE0": 1.28, "r²SCAN": 1.27, "PBEsol": 1.55}, "principal_values_in_HSE06_MHz": [4.32, 1.07, -0.16], "axis_of_b_in_HSE06": "0.00 0.00 1.00", "quadrupole_coupling_eQVzz/h_MHz": {"HSE06": 3.66, "DD-PBE0": 3.68, "r²SCAN": 3.71, "PBEsol": 3.4}, "η_in_HSE06": 0.24}, {"nucleus": "¹⁴N", "count": 2, "place_Å": "1.22 2.80 0.01", "from_the_nearest_atom_with_the_most_spin_Å": 1.47, "neighbours": "3 B at 1.43 to 1.47 Å", "spin_on_each_atom": {"HSE06": 0.006, "DD-PBE0": 0.006, "r²SCAN": 0.003, "PBEsol": 0.009}, "spin_in_its_sphere_in_HSE06": {"s": -0.001, "p": -0.005}, "isotropic_a_MHz": {"HSE06": -3.07, "DD-PBE0": -3.09, "r²SCAN": -2.13, "PBEsol": -2.9}, "core's_part_of_a_in_HSE06_MHz": 0.31, "axial_b_MHz": {"HSE06": 0.2, "DD-PBE0": 0.2, "r²SCAN": 0.11, "PBEsol": 0.3}, "principal_values_in_HSE06_MHz": [-3.45, -3.09, -2.67], "quadrupole_coupling_eQVzz/h_MHz": {"HSE06": 0.51, "DD-PBE0": 0.52, "r²SCAN": 0.49, "PBEsol": 0.39}, "η_in_HSE06": 0.86}, {"nucleus": "¹⁴N", "count": 2, "place_Å": "-2.40 0.64 0.01", "from_the_nearest_atom_with_the_most_spin_Å": 1.52, "neighbours": "3 B at 1.46 to 1.52 Å", "spin_on_each_atom": {"HSE06": 0.01, "DD-PBE0": 0.01, "r²SCAN": 0.007, "PBEsol": 0.012}, "spin_in_its_sphere_in_HSE06": {"s": -0.001, "p": -0.001}, "isotropic_a_MHz": {"HSE06": -2.57, "DD-PBE0": -2.59, "r²SCAN": -1.49, "PBEsol": -2.54}, "core's_part_of_a_in_HSE06_MHz": -0.05, "axial_b_MHz": {"HSE06": 0.61, "DD-PBE0": 0.62, "r²SCAN": 0.51, "PBEsol": 0.61}, "principal_values_in_HSE06_MHz": [-3.3, -3.05, -1.35], "axis_of_b_in_HSE06": "0.00 0.00 1.00", "quadrupole_coupling_eQVzz/h_MHz": {"HSE06": 1.07, "DD-PBE0": 1.07, "r²SCAN": 1.06, "PBEsol": 0.92}, "η_in_HSE06": 0.1}, {"nucleus": "¹⁴N", "count": 4, "place_Å": "-1.26 1.35 3.35", "from_the_nearest_atom_with_the_most_spin_Å": 3.35, "neighbours": "3 B at 1.44 to 1.45 Å", "spin_on_each_atom": {"HSE06": 0.011, "DD-PBE0": 0.011, "r²SCAN": 0.011, "PBEsol": 0.01}, "spin_in_its_sphere_in_HSE06": {"s": 0.001, "p": 0.004}, "isotropic_a_MHz": {"HSE06": 1.95, "DD-PBE0": 1.97, "r²SCAN": 2.3, "PBEsol": 1.74}, "core's_part_of_a_in_HSE06_MHz": -0.32, "axial_b_MHz": {"HSE06": 0.44, "DD-PBE0": 0.45, "r²SCAN": 0.51, "PBEsol": 0.4}, "principal_values_in_HSE06_MHz": [2.83, 1.52, 1.5], "axis_of_b_in_HSE06": "-0.26 0.10 0.96", "quadrupole_coupling_eQVzz/h_MHz": {"HSE06": -0.14, "DD-PBE0": -0.15, "r²SCAN": -0.07, "PBEsol": 0.11}, "η_in_HSE06": 0.05}, {"nucleus": "¹⁴N", "count": 2, "place_Å": "-0.01 -0.82 3.32", "from_the_nearest_atom_with_the_most_spin_Å": 4.09, "neighbours": "3 B at 1.44 to 1.45 Å", "spin_on_each_atom": {"HSE06": 0.008, "DD-PBE0": 0.008, "r²SCAN": 0.008, "PBEsol": 0.008}, "spin_in_its_sphere_in_HSE06": {"s": 0.001, "p": 0.004}, "isotropic_a_MHz": {"HSE06": 1.5, "DD-PBE0": 1.51, "r²SCAN": 1.7, "PBEsol": 1.38}, "core's_part_of_a_in_HSE06_MHz": -0.32, "axial_b_MHz": {"HSE06": 0.4, "DD-PBE0": 0.4, "r²SCAN": 0.45, "PBEsol": 0.41}, "principal_values_in_HSE06_MHz": [2.31, 1.11, 1.09], "axis_of_b_in_HSE06": "0.00 -0.30 0.95", "quadrupole_coupling_eQVzz/h_MHz": {"HSE06": -0.13, "DD-PBE0": -0.15, "r²SCAN": -0.07, "PBEsol": 0.11}, "η_in_HSE06": 0.02}], "agreement_between_methods": {"about": "Each is against HSE06. The overlap is 1 − Σ|s − s′|/Σ(|s| + |s′|) over all atoms, and is 1 where their spins are the same. The counts and the mean are over the shells above that have a principal value of 5 MHz or more in HSE06, and the mean is of the changes' sizes, in the principal value whose axis lies nearest to that of HSE06's largest. DD-PBE0 has nearly HSE06's share of exact exchange in this host, so their agreement is little test.", "DD-PBE0": {"overlap_of_the_atoms'_spins": 1.0, "shells_with_the_same_sign_of_a": "2 of 2", "same_strongest_shell": true, "mean_change_in_the_largest_principal_value_percent": 1}, "r²SCAN": {"overlap_of_the_atoms'_spins": 0.97, "shells_with_the_same_sign_of_a": "2 of 2", "same_strongest_shell": true, "mean_change_in_the_largest_principal_value_percent": 42}, "PBEsol": {"overlap_of_the_atoms'_spins": 0.95, "shells_with_the_same_sign_of_a": "2 of 2", "same_strongest_shell": true, "mean_change_in_the_largest_principal_value_percent": 6}}, "host_crystal": {"space_group": "P6_3/mmc", "primitive_cell_Å": ["2.5040 0.0000 0.0000", "-1.2520 2.1685 0.0000", "0.0000 0.0000 6.6610"], "supercell_matrix": [[-2, 3, -1], [-2, 3, 1], [5, 3, -1]], "nearest_image_Å": 12.8}, "run_times": ["a rough start in PBEsol or PBEsol+U, an HSE06 relaxation, and the couplings in HSE06 and then in the three other methods, in VASP (167 atoms): 3,393 s on 16 vCPUs (AMD EPYC)."]}